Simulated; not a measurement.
{"formula": "Cd2ZnPuO6", "space_group": "R3", "property": "band gap", "method": {"name": "HSE06, without phonons or spin–orbit coupling", "program": "dft", "known_error": "We have no test on such magnets, and in our tests on four magnetic dioxides of actinides HSE06 missed the measured gap by 0.3 eV on average."}, "notes": ["Whether the gap is direct is judged in the zone of the magnetic cell, which is twice as large as the crystal's primitive cell and folds its bands.", "Spin–orbit coupling, which is left out, splits a partly filled f shell, and may change this gap markedly.", "The remaining notes are on the crystal's structure and ground state.", "A partly filled 5f shell has several states in r²SCAN, and a calculation can end in one that is up to 0.1 eV per atom above the lowest, with another gap and another ranking of the magnetic orders.", "r²SCAN puts the filled 5f levels of plutonium too high and the empty ones too low, so the real gap may be much wider than r²SCAN's, as it was by 1.5 to 2 eV in our tests of three dioxides.", "r²SCAN can choose the wrong magnetic order, or give one to a crystal that really has none."], "caution": "The crystal's structure or ground state is in some doubt; see the notes after the results.", "values": {"band_gap_eV": 2.57, "gap_type": "indirect, but nearly direct", "least_direct_gap_eV": 2.59, "band_gap_with_spin_orbit_eV": null}, "structure": {"cell": {"a": 5.533, "c": 14.332}, "sites": [["Cd", "3a", 0, 0, 0], ["Cd", "3a", 0, 0, 0.4973], ["Zn", "3a", 0, 0, 0.2242], ["Pu", "3a", 0, 0, 0.7199], ["O", "9b", 0.0601, 0.3404, 0.7979], ["O", "9b", 0.0637, 0.716, 0.2976]], "relaxed_in": "r²SCAN", "starting_structure": "a calculated one from the Alexandria database"}, "ground_state": {"method": "r²SCAN", "program": "dft", "energy_above_hull_meV_per_atom": 53, "band_gap_eV": 0.9, "band_gap_with_spin_orbit_eV": 1.3, "magnetic_order": "antiferromagnetic", "kind_of_order_is_decided_in_this_method": false}, "notes_on_the_results": {"notes": ["HSE06 was started in more than one way, since it can stay in whichever state of an open shell it begins with.", "The run that is given began from a filling of the orbitals that a search in PBEsol+U had found, with a U on the d or f orbitals in its semilocal first stage alone.", "It ends 17 meV per atom below the state that HSE06 reaches from r²SCAN's moments alone, on the same structure.", "HSE06 with spin–orbit coupling isn't set up here for magnets. The change that the coupling makes in r²SCAN would leave a gap of 2.98 eV, but what it does to this partly filled shell there needn't hold in HSE06.", "The remaining notes are on the crystal's structure and ground state.", "The ground state's moments on plutonium are the spins alone, without the orbital moments that spin–orbit coupling brings. The real moments on plutonium, and their order, may be quite different, or they may vanish.", "The magnetic order is undecided, since the lowest states are too close to rank with confidence.", "The gap depends on the order: in r²SCAN and on the same k-points, another state, with a net moment of 2.0 μB per formula unit, has a gap that is 0.05 eV narrower.", "The moments vanish in a run with spin–orbit coupling, so the magnetic order that is given may exist only without it."]}, "run_times": {"this_property": ["HSE06 single point with band energies, 3 runs (20 atoms, 32 k-points, spin-polarised): from 6.0 min to 20 min (both of those: bands at 2 k-points) on 16 vCPUs, summing to 34 min.", "PBEsol+U single point, 2 runs (20 atoms, 16 k-points, spin-polarised): 13 to 17 s each on 4 vCPUs (AMD EPYC).", "PBEsol+U search for the lowest filling of the orbitals (20 atoms, 16 k-points, spin-polarised, light settings): 3.7 min on 4 vCPUs (Intel Xeon).", "Together these used 9.3 vCPU-hours."]}}